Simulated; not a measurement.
{"formula": "Hf3Mo3As2P", "space_group": "P-62m", "property": "plasma frequency and Fermi velocity", "method": {"name": "r²SCAN", "program": "The DFT code and BoltzTraP2 26.3.1", "known_error": "In our tests on 28 metals, its plasma frequencies missed the measured ones by 13% in the median and were mostly too high, most of all in the magnets Fe and FeSn, at 1.7 and 2.6 times the measured."}, "notes": ["BoltzTraP2 interpolated the bands from 800 irreducible k-points. The sums over the Fermi surface are at 300 K, without spin–orbit coupling. The plasma frequency is Drude's, unscreened. All electrons are taken to have one mean free path λ, which isn't calculated. Correlations that make electrons heavier are left out."], "values": {"plasma_frequency_eV": 2.52, "rms_fermi_velocity_1e5_m_per_s": 3.37, "resistivity_times_mean_free_path_1e-16_ohm_m2": 28.3, "lowest_plasma_frequency_eV": 1.9, "highest_plasma_frequency_eV": 3.44, "resistivity_times_mean_free_path_along_best_axis_1e-16_ohm_m2": 15.7, "resistivity_times_mean_free_path_along_worst_axis_1e-16_ohm_m2": 47.3}, "structure": {"cell": {"a": 7.037, "c": 3.427}, "sites": [["Hf", "3f", 0.3952, 0, 0], ["Mo", "3g", 0.7513, 0, 0.5], ["As", "2d", "1/3", "2/3", 0.5], ["P", "1a", 0, 0, 0]], "relaxed_in": "r²SCAN", "starting_structure": "a calculated one from the Open Quantum Materials Database"}, "ground_state": {"method": "r²SCAN", "program": "dft", "energy_above_hull_meV_per_atom": 0, "magnetic_order": "none"}, "notes_on_the_results": {"notes": ["The plasma frequency is 1.90 eV in the ab plane and 3.44 along c, with a root mean square of 2.52. On their own k-mesh, these sums have 0.35 states per eV and atom at the Fermi level.", "The resistivity times λ is 47.3 × 10⁻¹⁶ Ω m² in the ab plane and 15.7 along c, with a harmonic mean of 28.3."]}, "run_times": {"this_property": ["r²SCAN single point with band energies, 2 runs (9 atoms, 432 k-points): 27 s (bands at 64 k-points) and 38 s (bands at 140 k-points) on 4 vCPUs (AMD EPYC).", "r²SCAN single point with band energies, 5 runs (9 atoms, 432 k-points): from 18 s (bands at 294 k-points) to 31 s (bands at 320 k-points) on 16 vCPUs (AMD EPYC), summing to 2.0 min.", "BoltzTraP2, band interpolation and Boltzmann transport, 4 runs (9 atoms): from 4 s (5 bands, 64 irreducible k-points) to 11 s (6 bands, 800 irreducible k-points) on 4 vCPUs (AMD EPYC), summing to 23 s.", "Together these used 38 vCPU-minutes."]}}